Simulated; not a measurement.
{"formula": "GaN", "space_group": "P6_3mc", "property": "point defect", "of": {"defect": "interstitial Ru"}, "method": {"name": "HSE06 supercell at one k-point, with the atoms relaxed from where r²SCAN left them after a search in PBEsol, and corrected for its size, with r²SCAN's changes of energy in a larger supercell of 140 atoms", "program": "VASP 6.6.1, with our DFT code for the band gap and the permittivities, and pydefect 0.10.1 for the correction", "known_error": "Twelve levels of V to Ni in five semiconductors, none an oxide or halide, lay 0.2 eV too near the valence band on average and up to 0.75; those tests had no larger supercell, no relaxation in the hybrid and no 4d or 5d guest. This method failed a later check on impurities of many sorts, though it would have passed without the cases in Ge. It missed 11 of 52 measured levels, and we allowed at most a fifth. With each missed one put at a band edge, it was off by 17% of the gap on average, and a guess of mid-gap by 24%. That leaves out 54 more, which it hadn't settled or hadn't been run for. Of the 33 in hosts other than Ge it missed 2, and was off by 9%, against that guess's 24%."}, "notes": ["Charges from +4 to −2 were calculated, in a supercell of 72 atoms whose images lie 9.5 Å apart. There, at one mean-value k-point, away from Γ, VASP relaxed 25 defect structures with PBEsol, and then, with r²SCAN, the best at each charge that the defect held. A relaxation stops, often at its first step in the second functional, once it is predicted to gain under 4 meV more in the first or 8 meV in the second, and that gain is counted. One that runs out of steps may have up to 50 meV left. The size correction (after Kumagai and Oba) uses a static permittivity of 9.6 to 10.6 by axis.", "VASP then relaxed the perfect cell and eight of the defect's structures in HSE06, on the same lattice. The perfect cell's atoms hardly moved. The valence-band top is the perfect cell's highest level, moved by r²SCAN's step from its k-point to the true top, and the gap of 3.2 eV is HSE06's by our DFT code.", "Each charge's spin was chosen at a k-point that splits degenerate levels, and in PBEsol unless another came close there, so a higher one may be the true one. Only its likeliest places were calculated, so a lower one may have been missed. Only the nearest neighbours are listed, so longer bonds may be left out.", "The remaining notes are on the crystal's structure and ground state.", "The gap in r²SCAN is typically 20 to 30% too narrow, by our tests."], "caution": "Some of these results are doubtful; see the notes after them.", "values": {"host_band_gap_eV": 3.2, "stable_charges": [3, 2, 0], "further_charges_may_be_stable": true, "transition_levels": [{"charges": "+3/+2", "above_valence_band_eV": 0.03, "below_conduction_band_eV": 3.17}, {"charges": "+2/0", "above_valence_band_eV": 2.63, "below_conduction_band_eV": 0.56}]}, "structure": {"cell": {"a": 3.183, "c": 5.183}, "sites": [["Ga", "2b", "1/3", "2/3", 0], ["N", "2b", "1/3", "2/3", 0.3768]], "relaxed_in": "r²SCAN", "starting_structure": "a calculated one from the Materials Project"}, "ground_state": {"method": "r²SCAN", "program": "our DFT code", "energy_above_hull_meV_per_atom": 0, "magnetic_order": "none"}, "notes_on_the_results": {"notes": ["With r²SCAN, VASP also relaxed the states that are stable or nearly so in a larger supercell, of 140 atoms whose images lie 12.2 Å apart, and corrected them likewise. That changed their energies by −0.21 eV at +4, −0.23 eV at +3, −0.18 eV at +2, −0.06 eV at +1, −0.07 eV at 0 and −0.25 eV at −1. HSE06 wasn't run in that cell, and its energies at those charges are given the same changes. A still larger cell might move a level by up to as much again, either way.", "As the Fermi level rises through the gap, the defect's charge goes from +3 to +2, then 0. (+3/+2) lies 0.03 eV above the valence-band top and 3.17 eV below the conduction-band bottom. (+2/0) lies 2.63 eV above the valence-band top and 0.56 eV below the conduction-band bottom. It takes more than one electron at once, but there the charge +1 lies 0.06 eV higher, so near that a negative U isn't shown. No negative state was found to be stable in the gap (though the crossing (0/−1) lies only 0.11 eV inside the conduction band).", "Counting from the valence-band top, the study from r²SCAN's energies, in the same gap, has (+3/+2) at 0.15 eV; (+2/+1) at 2.40 eV; (+1/0) at 2.59 eV. That study's energy at a charge of +1 isn't plain r²SCAN's, whose self-interaction tends to spread a carrier. The trapped electron's energy is taken from its orbital, as calculated in the same structure without that carrier.", "At a charge of +2, it has 6 N at 2.18 to 2.26 Å and 3 Ga at 2.28 Å. At a charge of +3, with one unpaired electron and 71% of the atoms' spin on one Ru, it has 6 N at 2.08 to 2.27 Å and 3 Ga at 2.32 Å. At a charge of 0, it has 1 N at 1.81 Å.", "The defect's own relaxation in HSE06 gained 0.04 eV at +4, 0.03 eV at +3, 0.02 eV at +2, 0.01 eV at +1, 0.03 eV at 0, 0.03 eV at −1 and 0.02 eV at −2. With self-interaction taken out, the study in r²SCAN traps an electron 0.80 eV from the conduction-band bottom, at a charge of +1. Methods can differ by half an eV or more on such a carrier, even on one structure.", "The following capture's numbers are only for information, and aren't settled, since one of its two states isn't counted as stable. At a charge of 0 the defect can capture a hole from the valence-band top, which frees 2.57 eV. The atoms then move, by 11.4 amu^½ Å in mass-weighted distance, and give 0.64 eV to phonons, so the emission peaks at 1.93 eV. Of that relaxation, 0.18 eV is the correction for the cell's size, mostly for the ions' polarisation beyond it. The motion and its forces are only those within the cell. By the forces that set off that motion, the phonons' mean energy is 58 meV, and so the Huang–Rhys factor is 11. That makes the band 0.45 eV wide at half its height in the cold, and 0.50 eV at 300 K. The two states' parabolas cross 1.5 eV up, which is the classical barrier to capture without light. Any error in HSE06's gap passes into these energies. This capture is at the level (+1/0), 2.57 eV above the valence-band top and 0.62 eV below the conduction-band bottom. That isn't among the levels above, since the state at a charge of +1 misses being stable by 0.06 eV where it comes nearest. In that state, with one unpaired electron and 74% of the atoms' spin on one Ru, it has 6 N at 2.18 to 2.53 Å and 5 Ga at 2.26 to 2.63 Å.", "Where Ru has a partly filled d or f shell, its levels are less sure, since its starting structures and spins come from semilocal functionals, and a hybrid too can misplace such a shell. That near the valence-band top, and at so high a charge, (+3/+2) may not lie in the gap at all, given the error of the correction for the cell's size.", "In r²SCAN another spin lay about as low at a charge of 0. The hybrid may not have been run with that spin, so such a charge may be more stable than it seems here.", "HSE06 often makes so wide a gap too narrow, by a few tenths of an eV or, in the widest, by over 2 eV, so levels may lie further from one edge or both than is given, and one just inside the true gap may be missed.", "The functionals r²SCAN and HSE06 agree that this defect can turn positive (a donor level), but not on its charges: in r²SCAN it is stable at a charge of +3, +2, +1 and 0; in HSE06 at +3, +2 and 0. A level counts here however deep it is, and needn't dope the crystal. Further charges may be stable in HSE06. The one level that can be compared is (+3/+2): r²SCAN and HSE06 put it 5% and 1% of the way up their gaps, and differ by 4% of the gap. These results aren't independent: the hybrid starts from r²SCAN's structures and spins and tries no other charge, and r²SCAN takes HSE06's band edges. The defect wasn't calculated in DD-RSH-CAM.", "Across a series of dopants between the atoms in this crystal, r²SCAN, HSE06 and DD-RSH-CAM mostly agree on the trend of the levels that all three give as values. Among 7 dopants, 11 pairs of those levels have the same charges and lie at least 5% of the gap apart in some functional, and all three put 10 of these pairs in the same order. That leaves out any level that one of them doesn't settle, on which they may agree less. On whether a dopant can turn positive, negative, both or neither anywhere in the gap, they agree for 10 of the 10 whose stable charges all three give."]}, "run_times": {"this_property": ["Our DFT code, r²SCAN single point (4 atoms, 245 k-points): 5 s on 4 vCPUs (AMD EPYC).", "Our DFT code, HSE06 single point (4 atoms, 245 k-points): 9 s on 16 vCPUs (AMD EPYC).", "Our DFT code, r²SCAN single point with band energies (4 atoms, 486 k-points, bands at 4 k-points): 3 s on 4 vCPUs (AMD EPYC).", "Our DFT code, r²SCAN DFPT Γ-point phonons, permittivity and Born charges with their ground state (4 atoms, 486 k-points, further k-points of its own for the field's response): 17 s on 4 vCPUs (AMD EPYC).", "pydefect, finite-size charge corrections, 47 runs: 1 to 6 s each on 4 vCPUs (AMD EPYC), summing to 1.7 min.", "Its runs, timed or not, include those on the perfect crystal, and the semilocal search for the defect's structures."]}}